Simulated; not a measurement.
{"formula": "SrPd2InSi", "space_group": "P4/nmm", "property": "electric field gradients and quadrupole couplings", "method": {"name": "r²SCAN", "program": "our DFT code", "known_error": "In our tests on 74 crystals, 83 quadrupole couplings of various elements lay typically 10% from the measured ones, and within 25% four times in five, though small ones can be far off."}, "notes": ["The gradients are for atoms at rest. Vzz is the tensor's principal value of largest size. A coupling is the size of eQVzz/h, for the isotope's tabulated quadrupole moment Q (Stone, IAEA, INDC(NDS)-0833, 2021). A site's number counts its element's sites in the structure's order.", "Spin–orbit coupling is left out, which can move the gradients at and beside In. In our tests it moved some heavy elements' by next to nothing, and Bi's in Bi₂Se₃ by over half."], "caution": "Some of these results are doubtful; see the notes after them.", "values": {"sites": {"Sr": {"Vzz_1e21_V_per_m2": 2.83, "asymmetry": 0.0, "isotope": "87Sr", "quadrupole_coupling_size_MHz": 20.9, "highest_NQR_line_MHz": 3.48}, "Pd1": {"Vzz_1e21_V_per_m2": 7.04, "asymmetry": 0.0, "isotope": "105Pd", "quadrupole_coupling_size_MHz": 112, "highest_NQR_line_MHz": 33.7}, "Pd2": {"Vzz_1e21_V_per_m2": -4.72, "asymmetry": 0.0, "isotope": "105Pd", "quadrupole_coupling_size_MHz": 75.4, "highest_NQR_line_MHz": 22.6}, "In": {"Vzz_1e21_V_per_m2": -6.0, "asymmetry": 0.0, "Vzz_axis": "along c", "isotope": "115In", "quadrupole_coupling_size_MHz": 112, "highest_NQR_line_MHz": 18.7}, "Si": {"Vzz_1e21_V_per_m2": -1.32, "asymmetry": 0.0}}}, "structure": {"origin_choice": 2, "cell": {"a": 4.398, "c": 10.656}, "sites": [["Sr", "2c", 0.25, 0.25, 0.2342], ["Pd", "2a", 0.75, 0.25, 0], ["Pd", "2c", 0.25, 0.25, 0.6659], ["In", "2b", 0.75, 0.25, 0.5], ["Si", "2c", 0.25, 0.25, 0.892]], "relaxed_in": "r²SCAN", "starting_structure": "a guess, made by putting other elements into another crystal's structure, and relaxing or resizing it with learned potentials"}, "ground_state": {"method": "r²SCAN", "program": "our DFT code", "energy_above_hull_meV_per_atom": 0, "magnetic_order": "none"}, "notes_on_the_results": {"notes": ["By Löwdin's projections, In's p orbital along the axis of Vzz holds 0.79 electrons, and the two across it 0.66 each on average. These counts move charge from anions to cations, so they compare only between sites with like neighbours, and to about 0.03 electron. In our tests an imbalance of under 0.2 electron followed the gradient poorly.", "The gradient at Pd1 and Pd2 is what is left of large parts that cancel. In our repeats of gradients over 0.3 × 10²¹ V/m² that passed our other checks, our DFT code's and VASP's sizes differed by over a quarter at 3 of 36 sites of Pd and 12 of 55 of Pt.", "At Sr, Pd1, Pd2 and Si, a coarser mesh of k-points may change the gradient by up to a quarter, or by 0.04 × 10²¹ V/m² where it is small."]}, "run_times": {"this_property": ["Our DFT code, r²SCAN single point with electric field gradients, 2 runs (10 atoms): 11 s (968 k-points) and 15 s (1,960 k-points) on 16 vCPUs (AMD EPYC).", "Our DFT code, r²SCAN single point (10 atoms, 432 k-points): 25 s on 4 vCPUs (AMD EPYC).", "Together these used 8.6 vCPU-minutes."]}}